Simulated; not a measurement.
{"formula": "Mg3MnRh3", "space_group": "R-3m", "property": "plasma frequency and Fermi velocity", "method": {"name": "r²SCAN", "program": "The DFT code and BoltzTraP2 26.3.1", "known_error": "In our tests on 28 metals, its plasma frequencies missed the measured ones by 13% in the median and were mostly too high, most of all in the magnets Fe and FeSn, at 1.7 and 2.6 times the measured."}, "notes": ["BoltzTraP2 interpolated the bands from 728 irreducible k-points. The sums over the Fermi surface are at 300 K, without spin–orbit coupling, averaged over magnetic domains. The plasma frequency is Drude's, unscreened. All electrons are taken to have one mean free path λ, which isn't calculated. Correlations that make electrons heavier are left out.", "These are the figures of the magnetic order that is given, and can change much with that order.", "The remaining notes are on the crystal's structure and ground state.", "r²SCAN can give a metal moments that are too large, or that the real one lacks, and can choose the wrong order."], "caution": "The crystal's structure or ground state is in some doubt; see the notes after the results.", "values": {"plasma_frequency_eV": 4.18, "rms_fermi_velocity_1e5_m_per_s": 5.23, "resistivity_times_mean_free_path_1e-16_ohm_m2": 15.4, "lowest_plasma_frequency_eV": 4.05, "highest_plasma_frequency_eV": 4.24, "resistivity_times_mean_free_path_along_best_axis_1e-16_ohm_m2": 15.0, "resistivity_times_mean_free_path_along_worst_axis_1e-16_ohm_m2": 16.2}, "structure": {"cell": {"a": 8.616, "c": 5.353}, "sites": [["Mg", "9d", 0.5, 0, 0.5], ["Mn", "3b", 0, 0, 0.5], ["Rh", "9e", 0.5, 0, 0]], "relaxed_in": "r²SCAN", "starting_structure": "a calculated one from the Alexandria database"}, "ground_state": {"method": "r²SCAN", "program": "dft", "energy_above_hull_meV_per_atom": 51, "magnetic_order": "antiferromagnetic"}, "notes_on_the_results": {"notes": ["The plasma frequency is 4.24 eV in the ab plane and 4.05 along c, with a root mean square of 4.18. On their own k-mesh, these sums have 0.40 states per eV and atom at the Fermi level.", "The resistivity times λ is 15.0 × 10⁻¹⁶ Ω m² in the ab plane and 16.2 along c, with a harmonic mean of 15.4.", "The remaining notes are on the crystal's structure and ground state.", "A non-collinear magnetic order, of which none was calculated, is likely to be lower."]}, "run_times": {"this_property": ["r²SCAN single point with band energies, 6 runs (14 atoms, 500 k-points, spin-polarised): from 41 s to 66 s (both of those: bands at 320 k-points) on 16 vCPUs (AMD EPYC), summing to 5.5 min.", "BoltzTraP2, band interpolation and Boltzmann transport, 3 runs (14 atoms, 14 bands): from 6 s (113 irreducible k-points) to 8 s (728 irreducible k-points) on 4 vCPUs (Intel Xeon), summing to 20 s.", "Together these used 90 vCPU-minutes."]}}